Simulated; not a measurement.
{"formula": "K3NaMnCl6", "space_group": "R-3c", "property": "orbital make-up of the electronic states", "method": {"name": "r²SCAN+U+rVV10 (U = 1.7 eV on Mn), with Löwdin's projections of the states", "program": "our DFT code", "known_error": "In our tests on eleven compounds of Cr to Ni, VASP's U, which acts on other orbitals than our DFT code's, gave the d states 1 to 9 points more of the valence edge, in one made the lowest empty state another band's, and moved the d states' centre up by up to 0.4 eV and the anion's p down by up to 0.6 in the five where those were compared, while another choice of orbitals often changes a share by 10 to 60% of itself."}, "notes": ["Our DFT code projects the states on free atoms' orbitals, made orthogonal by Löwdin's method, and our own script averages over energy, so counts and shares are approximate.", "A shell's centre is the mean energy of the middle 80% of its filled states, over all its element's atoms, and its marks are the means around their 10% and 90% points. Its count includes its share of the bonds, so a formally empty shell has one too.", "Energies are from the valence-band top, and states are counted down to −12 eV, or −17 for K 3p and Cl 3p. A shell may have gaps between its marks, so its centre is a mean and needn't be a level. Weight in a distant band can pull a mark far out, and the centre too.", "The U lowers the filled states of the shell that it acts on and raises the empty ones, so these figures depend on its size.", "The shares of the highest filled and the lowest empty state are means over any states that are degenerate with them. Those within 0.3 eV can differ, since a flatter band nearby can outweigh that state.", "The rest of the states lies in shells that aren't named, such as most elements' outer s, or in no orbital, as between the atoms. Most metals' empty p shells aren't projected on, so their neighbours' counts and shares take in part of that weight.", "The remaining notes are on the crystal's structure and ground state.", "In our tests on five chlorides and bromides, the gap in r²SCAN with a U was up to 1.5 eV too narrow.", "r²SCAN+U+rVV10 can choose the wrong magnetic order, or give one to a crystal that really has none."], "caution": "The crystal's structure or ground state is in some doubt; see the notes after the results.", "structure": {"cell": {"a": 11.932, "c": 13.778}, "sites": [["K", "18e", 0.3793, 0, 0.25], ["Na", "6a", 0, 0, 0.25], ["Mn", "6b", 0, 0, 0], ["Cl", "36f", 0.0282, 0.1834, 0.3898]], "relaxed_in": "r²SCAN+U+rVV10 (U = 1.7 eV on Mn)", "starting_structure": "a measured one from the Crystallography Open Database"}, "values": {"filled_shells": {"K 3p": {"electrons_per_atom": 6.0, "centre_eV": -12.04, "lower_mark_eV": -12.1, "upper_mark_eV": -12.0}, "Mn 3d": {"electrons_per_atom": 5.2, "centre_eV": -2.64, "lower_mark_eV": -3.7, "upper_mark_eV": -0.4}, "Cl 3p": {"electrons_per_atom": 5.7, "centre_eV": -1.96, "lower_mark_eV": -3.3, "upper_mark_eV": -1.1}}, "shares_within_0.3_eV_of_the_valence_band_top_percent": {"Cl 3p": 63, "Mn 3d": 35, "the rest": 2}, "shares_within_0.3_eV_of_the_conduction_band_bottom_percent": {"Mn 3d": 88, "Cl 3p": 2, "the rest": 10}, "shares_of_the_highest_filled_state_percent": {"Cl 3p": 65, "Mn 3d": 33, "the rest": 2}, "shares_of_the_lowest_empty_state_percent": {"Mn 3d": 88, "Cl 3p": 2, "the rest": 10}}, "ground_state": {"method": "r²SCAN+U+rVV10", "program": "our DFT code", "energy_above_hull_meV_per_atom": 0, "magnetic_order": "antiferromagnetic", "kind_of_order_is_decided_in_this_method": false}, "notes_on_the_results": {"notes": ["The highest energy at which K 3p holds most of the states is −11.90 eV, and the next band begins 7.85 eV above that.", "The remaining notes are on the crystal's structure and ground state.", "The magnetic order is undecided, since the lowest states are too close to rank with confidence.", "The gap depends on the order: in r²SCAN+U+rVV10 and on the same k-points, another state, with a net moment of 5.0 μB per formula unit, has a gap that is 0.17 eV narrower."]}, "run_times": {"this_property": ["Our DFT code, r²SCAN+U+rVV10 single point with density of states (22 atoms, 3×3×3 k-mesh, 7×7×7 k-mesh for the density of states, spin-polarised): 64 s on 16 vCPUs (AMD EPYC)."]}}